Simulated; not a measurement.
{"material": "amorphous SiO₂/largely crystalline HfO₂ with an oxide layer of 75% Ta and 25% Pm", "family": "dipole layers between amorphous silica and largely crystalline hafnia", "design": {"dopant": "Pm", "codopant": "Ta", "share": 75}, "added_cations_1e14_per_cm2": {"Pm": 1.81, "Ta": 5.44}, "method": "Learned potentials made this structure. NEP89 quenched the two films, and PET-MAD relaxed them, and then, with every mass set to 25 u, melted the middle of the stack at 5000 K, held it at 3200 K for 4.5 ps, cooled it to 1400 K in 9 ps and then to 100 K, and relaxed it. r²SCAN in our DFT code at 500 eV (PAW, Γ point, dipole correction) then relaxed it for up to 12 steps, towards 0.12 eV/Å. Atoms tagged 0 stayed where the potentials put them, and those tagged 2 moved as one body. The undoped stacks' and crystalline oxides' values were calculated beforehand in our DFT code, with the same PAW files. A threshold shift is the vacuum step of a blank, which is the same stack with a layer of HfO₂, less this stack's. The learned potential is poor for open 4f shells, so it melted La in place of Pm, and only the DFT relaxation tells the two apart. There Pm is trivalent, with its 4f electrons held in the core, so their levels are left out of the gap.", "check_against_measurements": "This method missed its check: for six elements, differences between mean shifts were 0.32 V off, where 0.25 was allowed and predicting no change gives 0.44. That supports a large change's direction, and not its size. The other quantities are unchecked. No measured shift was compared for Pm.", "limits": "There is no silicon channel, gate metal or fixed charge, and the layer was put at the interface by hand. The potentials have no explicit long-range electrostatics. PET-MAD's energies favour large dipoles more than r²SCAN's do, so it probably exaggerates differences between layers. The slab's free faces can set its gap. The melt's height is fixed by an assumed volume for each oxide, which the added thickness mostly repeats.", "note": "This is one small glass. Its step scatters from glass to glass by 0.6 to 1.2 V, depending on the layer, so only the mean of many is a prediction. A state's shares are as our DFT code divides it among the atoms, and another division would give other shares.", "caution": "Some of these results are doubtful; see the notes after them.", "zero_of_the_shifts": "The blank only adds HfO₂ to HfO₂, which should shift nothing, yet its vacuum step lies 0.26 ± 0.05 V from that of the stack with no layer, for an unknown cause. So the zero of these shifts is unsure by about that much, and those from the blank were mostly more negative than the measured ones. This layer's mean shift is negative from the blank and positive from the stack with no layer, so the calculation doesn't show which way it moves a threshold.", "threshold_shift_of_all_cells_V": {"mean": -0.23, "standard_error": 0.068, "cells": 128, "mean_from_the_stack_with_no_layer": 0.035}, "r2SCAN": {"vacuum_step_hafnia_less_silica_eV": -1.094, "slab_gap_eV": 3.984, "highest_filled_state_shares": {"O": 0.95, "Si": 0.0, "Hf": 0.05, "Ta": 0.0, "Pm": 0.0}, "lowest_empty_state_shares": {"O": 0.35, "Si": 0.01, "Hf": 0.09, "Ta": 0.53, "Pm": 0.01}, "threshold_shift_V": -0.682, "largest_force_left_eV_per_angstrom": 0.094, "dopants": {"Pm": {"effective_coordination_number": 6.8, "oxygen_bond_angstrom": 2.452, "share_of_its_oxygens_on_Si": 0.23, "share_of_its_oxygens_on_Hf": 0.54}, "Ta": {"effective_coordination_number": 5.08, "oxygen_bond_angstrom": 1.939, "share_of_its_oxygens_on_Si": 0.36, "share_of_its_oxygens_on_Hf": 0.46}}, "Si_O_Si_bridges": 40, "oxygens_on_one_Si": 16, "O_O_bonds": 0}, "structure_from_the_learned_potentials": {"cell_angstrom": [10.5, 10.5, 30.0], "elements": "O O Si O Si Si Si O O O O Si O O O O O O O Si O Si O Si O Si Si O O Si O Si O O O O O Si O O Si O Si Si O O Si O O O O Si Si O O O Si O Si O O O O O O O O Si O Si Si O O O O O Hf O O Hf Hf Hf O O Hf O O O O O Hf O O Hf Hf Hf Hf O O O O O Hf O Hf O O O Hf O O O O O O O Hf Hf Hf Hf Hf O Hf Hf O O O O O O Hf O O Hf O O O Hf O O Hf O O O O Ta O O Ta O O O O O O Ta O Ta Pm Ta O O O O Ta Pm O O O O", "tags": "10101110010010010110101010010010010000111011101000000100111001110110001011212111111121122221121212111121122121122222111111212111111121111221111111111111111111111111111111", "positions_angstrom": [[3.647, 1.307, 9.936], [4.858, 1.587, 7.591], [4.866, 6.705, 9.471], [4.294, 5.002, 6.669], [0.438, 7.231, 11.392], [3.487, 4.062, 14.193], [7.305, 10.11, 13.376], [9.667, 4.363, 6.074], [8.791, 8.791, 8.217], [10.482, 3.121, 12.867], [9.619, 6.216, 7.737], [8.195, 3.984, 6.694], [4.116, 5.575, 10.381], [8.882, 0.385, 5.122], [7.023, 5.058, 6.338], [10.122, 2.82, 10.004], [2.601, 3.229, 5.858], [1.782, 9.562, 18.344], [7.527, 2.464, 10.448], [2.325, 1.642, 5.958], [1.861, 1.214, 16.55], [7.65, 1.052, 5.968], [7.082, 9.722, 16.712], [9.894, 7.629, 8.473], [2.694, 7.996, 13.521], [5.708, 5.776, 6.926], [1.197, 8.036, 6.198], [7.878, 5.13, 13.446], [0.794, 8.129, 7.795], [0.125, 5.529, 6.643], [5.523, 7.785, 10.454], [8.999, 10.402, 8.223], [2.305, 1.253, 7.562], [7.634, 7.041, 11.702], [0.942, 1.291, 5.216], [7.701, 0.554, 7.52], [5.988, 5.991, 8.514], [3.509, 1.893, 8.468], [6.081, 0.275, 10.39], [0.993, 2.559, 18.641], [2.876, 5.25, 11.354], [0.524, 9.231, 5.345], [6.162, 7.638, 11.933], [4.585, 0.528, 11.014], [1.105, 3.704, 16.301], [8.339, 3.732, 8.291], [1.817, 2.651, 17.277], [3.242, 3.494, 8.478], [4.696, 9.592, 7.034], [5.389, 7.23, 6.264], [7.774, 2.646, 5.915], [4.857, 0.524, 6.333], [4.173, 8.086, 6.942], [8.579, 4.793, 10.812], [3.883, 7.493, 8.436], [3.593, 0.827, 5.349], [8.621, 3.498, 9.86], [0.819, 8.712, 11.893], [8.527, 5.772, 12.107], [1.544, 5.079, 7.303], [6.196, 0.616, 5.435], [10.028, 6.341, 12.404], [2.28, 3.768, 11.063], [10.084, 7.389, 10.037], [0.556, 6.672, 5.577], [8.818, 0.305, 9.791], [1.788, 6.392, 11.103], [10.387, 0.167, 5.702], [2.803, 8.039, 6.081], [2.924, 4.26, 7.073], [7.572, 0.869, 10.695], [10.269, 0.291, 7.313], [7.609, 3.087, 20.462], [8.613, 1.224, 21.99], [6.165, 4.583, 23.054], [7.519, 9.458, 20.409], [1.89, 6.33, 24.031], [5.07, 6.355, 21.634], [9.229, 3.794, 18.747], [4.62, 4.842, 17.317], [8.987, 7.817, 20.069], [5.104, 9.652, 15.947], [3.672, 9.811, 11.555], [8.546, 7.962, 22.085], [9.575, 1.081, 23.809], [4.589, 9.709, 17.937], [8.754, 8.577, 18.178], [6.163, 1.083, 23.061], [8.361, 2.831, 24.155], [3.219, 8.081, 23.992], [7.053, 6.336, 22.436], [5.099, 2.834, 21.591], [7.98, 0.587, 12.258], [1.89, 9.827, 24.034], [4.146, 8.095, 22.14], [7.053, 2.832, 22.436], [1.592, 9.913, 20.361], [8.359, 6.325, 24.151], [8.533, 4.644, 22.145], [1.948, 6.378, 18.493], [9.147, 0.976, 18.982], [2.548, 6.391, 22.132], [9.577, 4.582, 23.796], [7.93, 5.56, 17.534], [4.468, 1.189, 18.264], [3.215, 1.079, 23.982], [0.138, 2.823, 23.092], [3.721, 10.384, 14.269], [7.053, 9.833, 22.439], [3.155, 4.656, 20.3], [0.349, 8.412, 20.598], [8.358, 9.827, 24.162], [0.137, 6.329, 23.095], [0.137, 9.827, 23.104], [6.162, 8.083, 23.063], [0.85, 4.576, 24.868], [4.2, 4.598, 22.176], [4.218, 1.077, 22.202], [3.248, 7.965, 18.283], [7.622, 10.386, 18.666], [9.608, 2.396, 20.236], [5.536, 7.943, 15.169], [9.575, 8.081, 23.804], [4.05, 6.946, 14.408], [3.217, 4.583, 23.98], [9.86, 10.473, 16.285], [3.392, 1.1, 20.034], [2.644, 9.901, 22.158], [7.466, 6.281, 20.308], [10.043, 6.21, 19.525], [1.358, 9.681, 16.294], [5.114, 9.839, 21.633], [0.85, 1.081, 24.878], [2.207, 2.868, 20.229], [8.53, 6.966, 15.534], [8.981, 3.959, 15.665], [4.666, 6.645, 17.893], [1.889, 2.828, 24.029], [0.849, 8.076, 24.876], [0.658, 4.103, 20.705], [1.399, 5.968, 20.42], [3.114, 8.495, 16.194], [0.805, 1.225, 20.77], [2.72, 2.766, 22.199], [5.002, 3.472, 14.135], [7.733, 5.277, 15.362], [3.173, 5.135, 12.983], [8.404, 9.4, 14.303], [2.18, 9.678, 12.828], [0.166, 8.051, 16.314], [4.806, 1.511, 12.292], [3.343, 3.075, 17.837], [3.402, 5.154, 15.434], [5.91, 4.072, 18.574], [3.175, 8.279, 20.259], [0.874, 2.574, 11.406], [6.322, 0.482, 14.366], [4.638, 1.565, 14.189], [10.366, 5.594, 17.271], [8.848, 8.854, 16.132], [5.956, 5.028, 15.876], [1.454, 0.896, 11.849], [6.225, 1.265, 18.887], [2.73, 2.628, 14.205], [7.606, 4.677, 19.189], [0.005, 2.056, 14.931], [6.336, 9.1, 12.589], [1.135, 10.299, 14.312], [4.774, 1.314, 16.205], [5.235, 6.712, 12.852]]}, "structure_after_r2SCAN": {"cell_angstrom": [10.5, 10.5, 30.0], "elements": "O O Si O Si Si Si O O O O Si O O O O O O O Si O Si O Si O Si Si O O Si O Si O O O O O Si O O Si O Si Si O O Si O O O O Si Si O O O Si O Si O O O O O O O O Si O Si Si O O O O O Hf O O Hf Hf Hf O O Hf O O O O O Hf O O Hf Hf Hf Hf O O O O O Hf O Hf O O O Hf O O O O O O O Hf Hf Hf Hf Hf O Hf Hf O O O O O O Hf O O Hf O O O Hf O O Hf O O O O Ta O O Ta O O O O O O Ta O Ta Pm Ta O O O O Ta Pm O O O O", "tags": "10101110010010010110101010010010010000111011101000000100111001110110001011212111111121122221121212111121122121122222111111212111111121111221111111111111111111111111111111", "positions_angstrom": [[3.694, 1.331, 9.934], [4.858, 1.587, 7.591], [4.898, 6.747, 9.475], [4.294, 5.002, 6.669], [0.489, 7.329, 11.397], [3.798, 4.28, 14.205], [7.492, 10.204, 13.33], [9.667, 4.363, 6.074], [8.791, 8.791, 8.217], [10.612, 3.109, 12.908], [9.619, 6.216, 7.737], [8.195, 3.984, 6.694], [4.166, 5.64, 10.414], [8.882, 0.385, 5.122], [7.023, 5.058, 6.338], [10.148, 2.866, 9.995], [2.601, 3.229, 5.858], [2.288, 9.971, 18.272], [7.533, 2.517, 10.412], [2.325, 1.642, 5.958], [2.146, 1.558, 16.518], [7.65, 1.052, 5.968], [7.485, 9.969, 16.643], [9.894, 7.629, 8.473], [2.679, 8.186, 13.669], [5.708, 5.776, 6.926], [1.197, 8.036, 6.198], [8.04, 5.25, 13.56], [0.794, 8.129, 7.795], [0.125, 5.529, 6.643], [5.583, 7.853, 10.414], [8.999, 10.402, 8.223], [2.305, 1.253, 7.562], [7.618, 6.997, 11.686], [0.942, 1.291, 5.216], [7.701, 0.554, 7.52], [5.988, 5.991, 8.514], [3.509, 1.893, 8.468], [6.139, 0.307, 10.361], [1.446, 2.814, 18.675], [2.928, 5.352, 11.402], [0.524, 9.231, 5.345], [6.213, 7.733, 11.906], [4.662, 0.586, 11.008], [1.54, 4.091, 16.388], [8.339, 3.732, 8.291], [2.228, 2.97, 17.294], [3.242, 3.494, 8.478], [4.696, 9.592, 7.034], [5.389, 7.23, 6.264], [7.774, 2.646, 5.915], [4.857, 0.524, 6.333], [4.173, 8.086, 6.942], [8.647, 4.802, 10.868], [3.883, 7.493, 8.436], [3.593, 0.827, 5.349], [8.651, 3.54, 9.865], [0.856, 8.811, 11.903], [8.593, 5.816, 12.144], [1.544, 5.079, 7.303], [6.196, 0.616, 5.435], [10.077, 6.44, 12.406], [2.302, 3.884, 11.092], [10.129, 7.428, 10.036], [0.556, 6.672, 5.577], [8.856, 0.34, 9.774], [1.858, 6.509, 11.139], [10.387, 0.167, 5.702], [2.803, 8.039, 6.081], [2.924, 4.26, 7.073], [7.617, 0.93, 10.665], [10.269, 0.291, 7.313], [8.162, 3.44, 20.418], [9.077, 1.589, 21.937], [6.633, 5.012, 22.991], [7.954, 9.896, 20.329], [2.358, 6.759, 23.968], [5.531, 6.778, 21.592], [9.793, 4.136, 18.699], [5.145, 5.025, 17.525], [9.408, 8.259, 20.017], [5.573, 9.818, 15.943], [3.771, 9.857, 11.569], [9.025, 8.45, 22.03], [10.043, 1.51, 23.746], [5.122, 9.85, 17.968], [9.154, 8.939, 18.12], [6.631, 1.512, 22.998], [8.829, 3.26, 24.092], [3.688, 8.51, 23.929], [7.521, 6.765, 22.373], [5.574, 3.253, 21.531], [8.084, 0.709, 12.211], [2.358, 10.256, 23.971], [4.623, 8.52, 22.088], [7.522, 3.261, 22.373], [2.082, 10.257, 20.322], [8.827, 6.754, 24.088], [8.998, 5.128, 22.033], [2.221, 6.761, 18.487], [9.538, 1.294, 18.844], [3.004, 6.775, 22.066], [10.045, 5.011, 23.733], [8.408, 5.865, 17.564], [4.778, 1.307, 18.226], [3.684, 1.508, 23.919], [0.607, 3.252, 23.029], [3.764, 10.604, 14.163], [7.522, 10.262, 22.376], [3.643, 5.059, 20.192], [0.87, 8.655, 20.506], [8.827, 10.256, 24.099], [0.606, 6.758, 23.032], [0.605, 10.256, 23.041], [6.631, 8.512, 23.0], [1.318, 5.005, 24.806], [4.663, 5.03, 22.102], [4.692, 1.496, 22.153], [3.641, 8.242, 18.243], [7.985, 10.738, 18.553], [10.107, 2.655, 20.099], [5.839, 8.098, 15.125], [10.043, 8.51, 23.741], [4.178, 7.243, 14.524], [3.686, 5.012, 23.918], [10.212, 10.76, 16.203], [3.828, 1.437, 20.051], [3.124, 10.283, 22.109], [7.884, 6.845, 20.3], [10.282, 6.497, 19.52], [1.748, 10.008, 16.202], [5.587, 10.264, 21.571], [1.318, 1.51, 24.815], [2.7, 3.29, 20.193], [8.946, 7.18, 15.552], [9.488, 4.237, 15.68], [4.973, 6.905, 17.71], [2.357, 3.257, 23.966], [1.317, 8.505, 24.813], [1.142, 4.492, 20.661], [1.736, 6.395, 20.414], [3.493, 8.774, 16.168], [1.245, 1.519, 20.754], [3.195, 3.192, 22.143], [5.256, 3.596, 14.029], [8.132, 5.448, 15.48], [3.265, 5.262, 13.009], [8.642, 9.563, 14.252], [2.243, 9.81, 12.802], [0.583, 8.359, 16.309], [4.92, 1.611, 12.244], [3.782, 3.303, 17.854], [3.879, 5.377, 15.436], [6.462, 4.728, 18.901], [3.658, 8.654, 20.199], [0.929, 2.638, 11.379], [6.464, 0.541, 14.32], [4.767, 1.699, 14.141], [10.766, 5.915, 17.265], [9.248, 9.103, 16.059], [6.47, 4.831, 16.096], [1.568, 0.968, 11.713], [6.571, 1.649, 18.639], [2.962, 2.87, 14.286], [8.283, 5.147, 19.337], [0.439, 2.399, 15.019], [6.557, 9.178, 12.527], [1.285, 10.631, 14.247], [4.946, 1.376, 16.159], [5.19, 6.964, 12.862]]}, "notes_on_the_results": {"known_limit": "Where our DFT code holds a lanthanide's 4f shell in the core, it uses pslibrary's PAW files with an added f projector. That projector was set by agreement with VASP, so a repeat in VASP isn't wholly independent. "}, "run_times": ["melt and quench of 2 cells with the learned potential PET-MAD, 64 runs (170 atoms): 2,063 to 6,745 s each on 4 vCPUs (AMD EPYC, Intel Xeon).", "r²SCAN relaxation in our DFT code, 128 runs (170 atoms): 132 to 729 s each on 16 vCPUs (AMD EPYC, Intel Xeon).", "HSE06 single point in our DFT code, 4 runs (170 atoms): 686 to 1,830 s each on 16 vCPUs (AMD EPYC, Intel Xeon)."]}